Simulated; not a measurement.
{"material": "amorphous SiO₂/largely crystalline HfO₂ with an oxide layer of 75% Zr and 25% Hg", "family": "dipole layers between amorphous silica and largely crystalline hafnia", "design": {"dopant": "Zr", "codopant": "Hg", "share": 25}, "added_cations_1e14_per_cm2": {"Hg": 1.81, "Zr": 5.44}, "method": "Learned potentials made this structure. NEP89 quenched the two films, and PET-MAD relaxed them, and then, with every mass set to 25 u, melted the middle of the stack at 5000 K, held it at 3200 K for 4.5 ps, cooled it to 1400 K in 9 ps and then to 100 K, and relaxed it. r²SCAN at 500 eV (PAW, Γ point, dipole correction) then relaxed it for up to 12 steps, towards 0.12 eV/Å. Atoms tagged 0 stayed where the potentials put them, and those tagged 2 moved as one body. The undoped stacks' and crystalline oxides' values were calculated beforehand in the DFT code, with the same PAW files. A threshold shift is the vacuum step of a blank, which is the same stack with a layer of HfO₂, less this stack's.", "check_against_measurements": "This method missed its check: for six elements, differences between mean shifts were 0.32 V off, where 0.25 was allowed and predicting no change gives 0.44. That supports a large change's direction, and not its size. The other quantities are unchecked. No measured shift was compared for Hg. No measured shift was compared for Zr.", "limits": "There is no silicon channel, gate metal or fixed charge, and the layer was put at the interface by hand. The potentials have no explicit long-range electrostatics. PET-MAD's energies favour large dipoles more than r²SCAN's do, so it probably exaggerates differences between layers. The slab's free faces can set its gap. The melt's height is fixed by an assumed volume for each oxide, which the added thickness mostly repeats.", "note": "This is one small glass. Its step scatters from glass to glass by 0.6 to 1.2 V, depending on the layer, so only the mean of many is a prediction. A state's shares are as the DFT code divides it among the atoms, and another division would give other shares.", "zero_of_the_shifts": "The blank only adds HfO₂ to HfO₂, which should shift nothing, yet its vacuum step lies 0.26 ± 0.05 V from that of the stack with no layer, for an unknown cause. So the zero of these shifts is unsure by about that much, and those from the blank were mostly more negative than the measured ones.", "threshold_shift_of_all_cells_V": {"mean": -0.465, "standard_error": 0.078, "cells": 104, "mean_from_the_stack_with_no_layer": -0.166}, "r2SCAN": {"vacuum_step_hafnia_less_silica_eV": -0.935, "slab_gap_eV": 1.314, "highest_filled_state_shares": {"Si": 0.0, "O": 0.95, "Hf": 0.04, "Zr": 0.01, "Hg": 0.0}, "lowest_empty_state_shares": {"Si": 0.01, "O": 0.42, "Hf": 0.01, "Zr": 0.03, "Hg": 0.54}, "threshold_shift_V": -0.605, "largest_force_left_eV_per_angstrom": 0.919, "dopants": {"Hg": {"effective_coordination_number": 2.45, "oxygen_bond_angstrom": 2.148, "share_of_its_oxygens_on_Si": 0.25, "share_of_its_oxygens_on_Hf": 0.5}, "Zr": {"effective_coordination_number": 5.22, "oxygen_bond_angstrom": 2.074, "share_of_its_oxygens_on_Si": 0.37, "share_of_its_oxygens_on_Hf": 0.63}}, "Si_O_Si_bridges": 41, "oxygens_on_one_Si": 14, "O_O_bonds": 0}, "structure_from_the_learned_potentials": {"cell_angstrom": [10.5, 10.5, 30.0], "elements": "Si O Si O O O O Si Si Si O Si Si O O O O O Si O O O Si Si O O Si O O Si Si O Si O O O O O Si O O Si O O O O O Si Si O O O O Si Si O O O O O O Si Si O O O O Si O Si O O O Hf Hf O Hf Hf O Hf Hf O O O O O O O O O Hf Hf Hf O O O O O O O Hf Hf Hf Hf O O O O Hf O O O Hf O O Hf O O O O O Hf O O O O O Hf O O O O Hf O Hf Hf Hf Hf O O O O O Hf Zr O O Hg O Hg O O Zr Zr O Zr O O O O O Zr O Zr O O", "tags": "1111100100001101100111010101011000010011100001010010110000011100101110112221112112112111112221111212111212121111121222121121221211121111121112211111111111111111111111", "positions_angstrom": [[6.245, 6.136, 9.974], [9.136, 1.982, 15.898], [1.558, 4.304, 10.935], [1.387, 3.24, 12.088], [7.574, 0.668, 10.374], [4.228, 0.771, 6.34], [3.615, 0.023, 8.694], [0.395, 6.828, 10.376], [8.544, 1.323, 6.456], [1.654, 8.799, 6.96], [7.317, 7.693, 6.437], [6.32, 3.353, 6.492], [8.277, 7.653, 11.892], [7.531, 3.123, 10.322], [10.498, 6.438, 8.881], [7.265, 6.502, 11.218], [9.013, 7.661, 13.362], [3.289, 8.769, 6.791], [4.272, 9.977, 7.309], [7.198, 8.855, 12.076], [9.825, 1.908, 11.222], [8.864, 8.169, 15.867], [1.027, 1.058, 6.171], [6.053, 3.097, 9.598], [3.034, 5.487, 8.357], [4.916, 2.258, 10.415], [7.544, 6.204, 7.079], [9.643, 7.702, 10.951], [8.376, 9.32, 8.32], [4.755, 1.606, 11.932], [8.198, 1.95, 11.218], [3.107, 3.1, 7.466], [0.102, 6.146, 7.301], [7.594, 2.522, 5.907], [7.888, 10.376, 6.04], [9.912, 10.26, 10.013], [9.104, 5.886, 6.772], [1.35, 9.315, 8.502], [9.438, 8.818, 14.51], [0.8, 10.343, 12.428], [0.586, 8.92, 14.738], [2.081, 4.222, 8.001], [1.308, 1.248, 7.776], [0.946, 4.78, 6.994], [2.177, 1.953, 5.393], [0.428, 5.454, 11.251], [8.712, 1.345, 8.1], [5.879, 9.541, 12.757], [7.343, 9.203, 7.04], [6.665, 4.953, 6.499], [5.306, 2.66, 13.01], [1.139, 9.95, 5.913], [3.322, 1.094, 12.63], [3.269, 6.213, 9.856], [8.544, 0.18, 9.224], [5.803, 9.532, 7.432], [6.145, 2.661, 7.97], [0.892, 7.412, 6.651], [7.179, 6.339, 8.658], [5.4, 9.602, 19.333], [1.377, 3.75, 9.404], [0.292, 0.588, 11.098], [2.012, 0.276, 8.888], [4.918, 3.121, 5.655], [3.032, 5.022, 10.953], [10.025, 1.533, 5.811], [1.708, 0.88, 10.319], [0.199, 1.949, 16.43], [5.659, 4.645, 9.79], [3.613, 2.255, 6.166], [4.761, 6.911, 9.97], [6.18, 10.31, 14.188], [1.97, 9.47, 22.758], [8.976, 7.798, 23.889], [0.237, 5.362, 22.28], [3.528, 8.718, 20.525], [8.955, 2.409, 21.572], [2.174, 2.408, 13.649], [8.986, 4.372, 22.786], [5.145, 10.233, 16.074], [5.376, 7.758, 20.196], [7.227, 6.553, 24.016], [5.309, 4.292, 18.999], [7.245, 0.909, 21.472], [5.475, 1.406, 23.463], [1.968, 1.313, 19.813], [7.23, 8.77, 20.65], [5.602, 6.87, 18.384], [1.706, 6.35, 18.433], [0.293, 8.784, 20.451], [3.718, 0.07, 23.296], [7.219, 0.07, 23.307], [5.474, 7.806, 23.882], [2.064, 9.295, 18.605], [3.81, 0.887, 21.456], [5.569, 1.633, 19.627], [9.109, 4.71, 18.438], [3.729, 8.992, 24.599], [7.358, 3.528, 14.885], [8.977, 1.402, 23.479], [0.619, 4.624, 18.885], [5.346, 2.574, 17.774], [3.609, 0.07, 19.475], [3.737, 5.365, 22.279], [8.962, 9.598, 19.023], [1.976, 1.406, 23.461], [7.198, 6.132, 20.449], [1.966, 6.899, 22.082], [7.249, 7.831, 16.885], [4.562, 4.024, 16.633], [7.249, 3.2, 17.7], [4.128, 0.757, 17.58], [2.023, 2.395, 21.583], [5.487, 4.379, 22.776], [8.956, 1.531, 19.699], [0.216, 0.068, 23.306], [5.468, 6.898, 22.076], [3.727, 6.551, 24.019], [0.398, 0.816, 17.541], [0.222, 8.988, 24.607], [2.458, 3.919, 18.647], [7.228, 0.026, 19.491], [7.216, 8.991, 24.607], [3.734, 3.42, 21.289], [1.986, 4.376, 22.777], [0.227, 6.547, 24.025], [7.254, 3.472, 21.176], [7.242, 5.362, 22.278], [0.313, 3.539, 20.877], [8.288, 7.168, 18.47], [5.838, 1.676, 15.849], [5.476, 9.471, 22.747], [7.092, 5.236, 18.638], [0.163, 6.108, 20.365], [3.711, 5.388, 18.108], [8.953, 7.813, 20.186], [5.499, 2.458, 21.601], [1.973, 7.802, 23.887], [3.43, 6.474, 16.411], [5.5, 0.204, 11.719], [0.168, 1.0, 21.522], [8.98, 6.895, 22.081], [8.97, 9.466, 22.761], [1.902, 7.578, 20.05], [0.111, 0.26, 19.486], [2.011, 7.265, 10.24], [7.341, 5.712, 16.616], [1.388, 9.053, 16.67], [5.573, 8.206, 15.757], [0.024, 5.367, 14.233], [3.696, 6.169, 20.251], [5.307, 5.716, 14.047], [7.617, 1.38, 14.592], [8.617, 4.015, 16.426], [6.821, 9.906, 17.309], [4.13, 7.121, 14.716], [3.226, 3.756, 14.369], [1.135, 1.682, 15.148], [8.847, 10.278, 14.256], [3.325, 9.705, 15.143], [2.418, 7.428, 13.591], [2.395, 9.325, 13.403], [0.227, 3.493, 17.006], [5.272, 3.876, 14.657], [7.805, 1.92, 12.738], [4.563, 8.636, 12.994]]}, "structure_after_r2SCAN": {"cell_angstrom": [10.5, 10.5, 30.0], "elements": "Si O Si O O O O Si Si Si O Si Si O O O O O Si O O O Si Si O O Si O O Si Si O Si O O O O O Si O O Si O O O O O Si Si O O O O Si Si O O O O O O Si Si O O O O Si O Si O O O Hf Hf O Hf Hf O Hf Hf O O O O O O O O O Hf Hf Hf O O O O O O O Hf Hf Hf Hf O O O O Hf O O O Hf O O Hf O O O O O Hf O O O O O Hf O O O O Hf O Hf Hf Hf Hf O O O O O Hf Zr O O Hg O Hg O O Zr Zr O Zr O O O O O Zr O Zr O O", "tags": "1111100100001101100111010101011000010011100001010010110000011100101110112221112112112111112221111212111212121111121222121121221211121111121112211111111111111111111111", "positions_angstrom": [[6.196, 6.076, 9.922], [8.755, 1.724, 15.889], [1.543, 4.275, 10.923], [1.36, 3.174, 12.049], [7.556, 0.697, 10.353], [4.228, 0.771, 6.34], [3.615, 0.023, 8.694], [0.375, 6.783, 10.383], [8.544, 1.323, 6.456], [1.654, 8.799, 6.96], [7.317, 7.693, 6.437], [6.32, 3.353, 6.492], [8.212, 7.469, 11.849], [7.445, 3.166, 10.367], [10.498, 6.438, 8.881], [7.213, 6.328, 11.196], [8.824, 7.375, 13.368], [3.289, 8.769, 6.791], [4.272, 9.977, 7.309], [7.148, 8.693, 12.006], [9.831, 2.008, 10.982], [8.598, 7.916, 15.848], [1.027, 1.058, 6.171], [6.001, 3.07, 9.585], [3.034, 5.487, 8.357], [4.897, 2.202, 10.431], [7.544, 6.204, 7.079], [9.615, 7.635, 10.991], [8.376, 9.32, 8.32], [4.743, 1.384, 11.854], [8.21, 1.99, 11.156], [3.107, 3.1, 7.466], [0.102, 6.146, 7.301], [7.594, 2.522, 5.907], [7.888, 10.376, 6.04], [9.874, 10.207, 10.073], [9.104, 5.886, 6.772], [1.35, 9.315, 8.502], [9.158, 8.571, 14.487], [0.74, 10.553, 12.483], [0.343, 8.574, 14.649], [2.081, 4.222, 8.001], [1.308, 1.248, 7.776], [0.946, 4.78, 6.994], [2.177, 1.953, 5.393], [0.415, 5.411, 11.251], [8.712, 1.345, 8.1], [5.798, 9.348, 12.619], [7.343, 9.203, 7.04], [6.665, 4.953, 6.499], [5.446, 2.21, 13.046], [1.139, 9.95, 5.913], [3.291, 0.851, 12.494], [3.246, 6.199, 9.856], [8.544, 0.18, 9.224], [5.803, 9.532, 7.432], [6.145, 2.661, 7.97], [0.892, 7.412, 6.651], [7.179, 6.339, 8.658], [5.017, 9.324, 19.164], [1.381, 3.729, 9.395], [0.245, 0.654, 11.044], [2.012, 0.276, 8.888], [4.918, 3.121, 5.655], [3.011, 5.007, 10.958], [10.025, 1.533, 5.811], [1.69, 0.854, 10.322], [-0.156, 1.808, 16.312], [5.563, 4.61, 9.708], [3.613, 2.255, 6.166], [4.739, 6.894, 9.973], [5.986, 10.086, 14.078], [1.551, 9.207, 22.646], [8.557, 7.536, 23.776], [-0.182, 5.099, 22.168], [3.135, 8.504, 20.433], [8.513, 2.156, 21.484], [1.893, 2.012, 13.474], [8.567, 4.109, 22.673], [4.886, 10.08, 15.993], [4.977, 7.511, 20.089], [6.808, 6.29, 23.904], [4.832, 4.056, 18.917], [6.819, 0.685, 21.36], [5.055, 1.143, 23.35], [1.592, 1.067, 19.726], [6.832, 8.543, 20.546], [5.201, 6.62, 18.233], [1.329, 6.156, 18.253], [-0.07, 8.595, 20.352], [3.298, -0.192, 23.183], [6.799, -0.193, 23.195], [5.055, 7.544, 23.77], [1.695, 9.097, 18.493], [3.42, 0.657, 21.357], [5.114, 1.375, 19.51], [8.702, 4.464, 18.401], [3.31, 8.73, 24.486], [7.129, 3.325, 14.789], [8.558, 1.139, 23.366], [0.194, 4.423, 18.816], [4.899, 2.362, 17.698], [3.266, -0.145, 19.397], [3.318, 5.102, 22.166], [8.585, 9.378, 18.919], [1.557, 1.143, 23.348], [6.722, 5.903, 20.349], [1.546, 6.637, 21.969], [6.936, 7.581, 16.837], [4.259, 3.89, 16.511], [6.805, 2.974, 17.679], [3.769, 0.521, 17.431], [1.614, 2.146, 21.502], [5.068, 4.116, 22.663], [8.546, 1.304, 19.597], [-0.203, -0.195, 23.193], [5.048, 6.636, 21.964], [3.307, 6.288, 23.907], [0.082, 0.741, 17.477], [-0.197, 8.725, 24.495], [2.045, 3.7, 18.442], [6.838, -0.223, 19.405], [6.797, 8.728, 24.495], [3.312, 3.185, 21.17], [1.567, 4.113, 22.665], [-0.192, 6.285, 23.913], [6.824, 3.235, 21.042], [6.823, 5.1, 22.166], [-0.069, 3.335, 20.718], [7.894, 6.929, 18.423], [5.528, 1.501, 15.766], [5.057, 9.208, 22.634], [6.641, 5.006, 18.586], [-0.219, 5.914, 20.232], [3.277, 5.149, 18.003], [8.592, 7.619, 20.124], [5.071, 2.215, 21.527], [1.554, 7.539, 23.775], [2.916, 6.181, 15.957], [5.422, -0.037, 11.534], [-0.248, 0.8, 21.42], [8.56, 6.632, 21.968], [8.551, 9.203, 22.649], [1.517, 7.36, 19.949], [-0.278, 0.08, 19.401], [1.989, 7.256, 10.268], [7.004, 5.482, 16.531], [1.113, 9.067, 16.555], [5.234, 7.982, 15.66], [1.068, 6.329, 15.032], [3.276, 5.948, 20.08], [5.086, 5.41, 13.864], [7.362, 1.21, 14.416], [8.185, 3.729, 16.466], [6.491, 9.674, 17.189], [4.09, 6.919, 14.425], [3.117, 3.2, 14.225], [0.781, 1.565, 15.042], [8.627, 10.038, 14.225], [3.055, 9.662, 14.87], [2.289, 7.281, 13.33], [2.373, 9.258, 13.129], [-0.168, 3.418, 16.767], [5.053, 3.576, 14.6], [8.033, 1.83, 12.708], [4.467, 8.416, 12.836]]}, "run_times": ["melt and quench of 2 cells with the learned potential PET-MAD, 64 runs (166 atoms): 2,075 to 6,027 s each on 4 vCPUs (AMD EPYC, Intel Xeon).", "r²SCAN relaxation, 120 runs (166 atoms): 161 to 1,134 s each on 16 vCPUs (AMD EPYC, Intel Xeon).", "HSE06 single point, 3 runs (166 atoms): 475 to 554 s each on 16 vCPUs (AMD EPYC)."]}